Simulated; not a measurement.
{"formula": "Y2Ir3AuGa4", "space_group": "P-4m2", "property": "electric field gradients and quadrupole couplings", "method": {"name": "r²SCAN", "program": "dft", "known_error": "These runs use's own PAW data, which differ from the ground state's."}, "notes": ["The gradients are for atoms at rest. Vzz is the tensor's principal value of largest size. A coupling is the size of eQVzz/h, for the isotope's tabulated quadrupole moment Q (Stone, IAEA, INDC(NDS)-0833, 2021). A site's number counts its element's sites in the structure's order.", "Spin–orbit coupling is left out, which can move the gradients at and beside Ir and Au. In our tests it moved some heavy elements' by next to nothing, and Bi's in Bi₂Se₃ by over half."], "caution": "Some of these results are doubtful; see the notes after them.", "structure": {"cell": {"a": 4.087, "c": 10.871}, "sites": [["Y", "2g", 0, 0.5, 0.2588], ["Ir", "1a", 0, 0, 0], ["Ir", "2g", 0, 0.5, 0.6368], ["Au", "1b", 0.5, 0.5, 0], ["Ga", "1c", 0.5, 0.5, 0.5], ["Ga", "1d", 0, 0, 0.5], ["Ga", "2g", 0, 0.5, 0.862]], "relaxed_in": "r²SCAN", "starting_structure": "a calculated one from the Alexandria database"}, "values": {"sites": {"Y": {"Vzz_1e21_V_per_m2": 5.93, "asymmetry": 0.16}, "Ir1": {"Vzz_1e21_V_per_m2": -0.38, "asymmetry": 0.0, "isotope": "191Ir", "quadrupole_coupling_size_MHz": 7.58, "highest_NQR_line_MHz": 3.79}, "Ir2": {"Vzz_1e21_V_per_m2": -13.1, "asymmetry": 0.07, "isotope": "191Ir", "quadrupole_coupling_size_MHz": 259, "highest_NQR_line_MHz": 130}, "Au": {"Vzz_1e21_V_per_m2": 18.5, "asymmetry": 0.0, "Vzz_axis": "along c", "isotope": "197Au", "quadrupole_coupling_size_MHz": 245, "highest_NQR_line_MHz": 122}, "Ga1": {"Vzz_1e21_V_per_m2": -3.54, "asymmetry": 0.0, "isotope": "69Ga", "quadrupole_coupling_size_MHz": 14.6, "highest_NQR_line_MHz": 7.31}, "Ga2": {"Vzz_1e21_V_per_m2": -3.6, "asymmetry": 0.0, "isotope": "69Ga", "quadrupole_coupling_size_MHz": 14.9, "highest_NQR_line_MHz": 7.43}, "Ga3": {"Vzz_1e21_V_per_m2": -6.89, "asymmetry": 1.0, "isotope": "69Ga", "quadrupole_coupling_size_MHz": 28.5, "highest_NQR_line_MHz": 16.4}}}, "ground_state": {"method": "r²SCAN", "program": "dft", "energy_above_hull_meV_per_atom": 68, "magnetic_order": "none"}, "notes_on_the_results": {"notes": ["By Löwdin's projections in the DFT code, Au's d orbitals hold 9.51 electrons, and dxy + dx²−y² − (dxz + dyz)/2 − dz² is −0.04, with z along the axis of Vzz. These counts move charge from anions to cations, so they compare only between sites with like neighbours, and to about 0.03 electron. A positive imbalance makes Vzz more positive, but uneven p orbitals, which aren't counted, often outweigh it.", "The gradient at Au is less sure than the known error says. Those of linear gold(I) were 11 to 38% too small, and those of square-planar gold(III) up to 1.9 mm/s off, most of all where the measured one is near zero.", "The gradient at Ir1 and Ir2 is less sure than the known error says.", "At Y, Ir1, Ir2, Ga1, Ga2 and Ga3, a coarser mesh of k-points may change the gradient by up to a quarter, or by 0.04 × 10²¹ V/m² where it is small.", "Where the asymmetry is near 1, Vzz's sign and axis say little."]}, "run_times": {"this_property": ["r²SCAN single point with electric field gradients (10 atoms, 2,250 k-points): 2.0 min on 4 vCPUs (Intel Xeon).", "r²SCAN single point with electric field gradients on a coarser k-mesh as a check (10 atoms, 968 k-points): 2.3 min on 4 vCPUs (Intel Xeon).", "r²SCAN single point (10 atoms, 486 k-points): 62 s on 4 vCPUs (Intel Xeon).", "Together these used 21 vCPU-minutes."]}}